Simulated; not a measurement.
{"formula": "Mg3Pd5", "space_group": "Cmmm", "property": "orbital make-up of the electronic states", "method": {"name": "r²SCAN, with Löwdin's projections of the states", "program": "our DFT code", "known_error": "In our tests on 61 crystals, our DFT code and VASP agreed within 0.05 eV on a centre and 1 point on a share nine times in ten, but another choice of orbitals often changes a share by 10 to 60% of itself, and typically moves a centre by 0.1 eV, or by 0.3 for an early metal's d and 0.7 for a metal's p."}, "notes": ["Our DFT code projects the states on free atoms' orbitals, made orthogonal by Löwdin's method, and our own script averages over energy, so counts and shares are approximate.", "A shell's centre is the mean energy of the middle 80% of its filled states, over all its element's atoms, and its marks are the means around their 10% and 90% points. Its count includes its share of the bonds, so a formally empty shell has one too.", "Energies are from the Fermi level, and states are counted down to −12 eV. A shell may have gaps between its marks, so its centre is a mean and needn't be a level. Weight in a distant band can pull a mark far out, and the centre too.", "Densities of states are of both spins, and are converged to about 5%, except beside narrow peaks and in dips. Those at the Fermi level are averaged over about 0.1 eV, so beside a steep edge they take in its tail."], "caution": "Some of these results are doubtful; see the notes after them.", "structure": {"cell": {"a": 7.093, "b": 8.3, "c": 4.184}, "sites": [["Mg", "2a", 0, 0, 0], ["Mg", "4j", 0, 0.2772, 0.5], ["Pd", "2b", 0.5, 0, 0], ["Pd", "4e", 0.25, 0.25, 0], ["Pd", "4h", 0.2237, 0, 0.5]], "relaxed_in": "r²SCAN", "starting_structure": "a calculated one from the Alexandria database"}, "values": {"filled_shells": {"Pd 4d": {"electrons_per_atom": 9.6, "centre_eV": -2.68, "lower_mark_eV": -4.2, "upper_mark_eV": -1.1}}, "states_at_the_fermi_level_per_eV_per_atom": 0.29, "mean_states_per_eV_per_atom_in_ranges_from_the_fermi_level": {"−1.5 to 0 eV": 0.86, "−0.3 to 0 eV": 0.32, "0 to 0.3 eV": 0.31, "0 to 1.5 eV": 0.25}, "shares_at_the_fermi_level_percent": {"Pd 4d": 40, "the rest": 60}, "states_at_the_fermi_level_per_eV_per_atom_of_its_element": {"Pd 4d": 0.18}}, "ground_state": {"method": "r²SCAN", "program": "our DFT code", "energy_above_hull_meV_per_atom": 0, "magnetic_order": "none"}, "notes_on_the_results": {"notes": ["Within 1.5 eV of the Fermi level the density of states, per eV and atom and averaged over about 0.1 eV, is highest (1.40) at −1.15 eV. Within 1.5 eV of the Fermi level it is lowest (0.17) at +0.80 eV.", "The rest of the states lies in shells that aren't named, such as most elements' outer s, or in no orbital, as between the atoms. At the Fermi level it is so large that the named shells are a poor description. Most metals' empty p shells aren't projected on, so their neighbours' counts and shares take in part of that weight."]}, "run_times": {"this_property": ["Our DFT code, r²SCAN single point with density of states (8 atoms, 441 k-points, 2,304-point k-mesh for the density of states): 18 s on 16 vCPUs (AMD EPYC)."]}}